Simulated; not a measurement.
{"formula": "CsI", "space_group": "Pm-3m", "property": "the elastic constants, and the bulk, shear and Young's moduli", "method": {"name": "small strains, starting from the crystal as relaxed in r²SCAN+rVV10", "program": "our DFT code", "run_in": "r²SCAN+rVV10", "as_run": ["Our DFT code strained the relaxed crystal, in r²SCAN+rVV10."], "in_general": "The cell is strained slightly along each independent direction, its atoms are relaxed, and the elastic constants are read from the stresses, in the ground state's own method and magnetic order. The moduli are Hill's means for a dense polycrystal at 0 K. They say how a perfect crystal gives at first, and nothing of when it yields or breaks. Our DFT code, VASP or ABINIT gives the forces and stresses, and our own scripts fit the constants to them. Outside our DFT code they also relax the atoms, and they correct VASP's stress for its cutoff."}, "notes": ["Our DFT code strained the relaxed crystal, in r²SCAN+rVV10."], "values": {"bulk_modulus_in_GPa": 14, "shear_modulus_in_GPa": 9, "Young's_modulus_in_GPa": 23}, "structure": {"cell": {"a": 4.537}, "sites": [["Cs", "1a", 0, 0, 0], ["I", "1b", 0.5, 0.5, 0.5]], "relaxed_in": "r²SCAN+rVV10", "starting_structure": "a measured one from the Crystallography Open Database"}, "notes_on_the_results": {"notes": ["Elastic constants in GPa (atoms relaxed under strains of about 1%): C₁₁ = 26.9, C₁₂ = 8.3, C₄₄ = 9.0.", "A polycrystal, by Hill's mean: bulk modulus 14.5 GPa, shear modulus 9.1 GPa, Young's modulus 22.7 GPa, Poisson's ratio 0.24."]}, "run_times": {"this_calculation": ["Our DFT code, r²SCAN+rVV10 relaxation in a fixed cell for the elastic constants, 2 runs (2 atoms, 256 k-points, 1 step): 8 s each on 4 vCPUs (Intel Xeon)."]}}